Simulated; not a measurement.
{"material": "amorphous In₈₁Zn₁₂Al₇ oxide", "nominal_atomic_percent": {"Al": 2.87, "In": 33.2, "O": 59.02, "Zn": 4.92}, "how_its_cells_were_made": "The learned potential PET-MAD-S 1.6 cooled 6 melts of about 100 atoms (starting temperature 3100 to 3500 K) at 70 to 610 K/ps, with its pressure corrected to DFT's, to 45% of their starting temperature, and then to 300 K in a few ps. VASP, in r²SCAN+rVV10 without spin, then relaxed each glass's atoms and volume at 0 K. Springs kept the hot anions from pairing. So fast a quench leaves more disorder than a real glass has, and the composition may really crystallise or unmix.", "cell": "Number 3 of 6. One cell's values scatter about the glass's.", "atoms_in_the_cell": {"Al": 3, "In": 33, "O": 59, "Zn": 5}, "structure": {"method": "A learned potential's quench, last relaxed in r²SCAN+rVV10 by our DFT code.", "cubic_cell_side_angstrom": 10.998, "positions_angstrom": {"Al": [[9.06, 5.01, 6.68], [0.99, 0.31, 0.92], [6.05, 1.19, 1.2]], "In": [[3.87, 10.61, 10.93], [1.96, 2.2, 9.63], [6.18, 9.49, 8.74], [0.97, 9.1, 5.89], [0.56, 10.01, 9.01], [7.76, 5.84, 3.75], [1.83, 8.5, 2.76], [6.23, 8.42, 5.45], [3.59, 11.0, 7.06], [0.7, 6.46, 9.13], [2.89, 4.45, 7.61], [3.46, 7.64, 7.73], [4.18, 6.26, 3.24], [1.03, 5.83, 5.08], [5.99, 2.03, 7.71], [3.8, 0.04, 3.32], [0.33, 2.45, 6.96], [10.13, 3.54, 3.87], [4.02, 7.14, 10.96], [5.57, 4.84, 5.84], [5.6, 3.69, 2.84], [9.1, 10.91, 6.88], [4.94, 3.65, 10.7], [6.9, 9.42, 2.27], [6.49, 0.65, 4.63], [8.47, 3.65, 0.91], [9.0, 8.0, 8.22], [9.89, 4.16, 9.32], [7.38, 6.5, 0.61], [8.97, 0.64, 10.13], [9.32, 8.95, 4.44], [6.55, 5.56, 8.73], [2.16, 3.31, 2.13]], "O": [[3.62, 7.7, 1.85], [1.77, 3.96, 5.86], [9.87, 6.07, 7.88], [10.42, 0.83, 8.28], [5.07, 0.34, 8.51], [6.5, 3.03, 1.04], [7.74, 7.89, 3.7], [5.54, 6.65, 4.82], [9.4, 3.45, 7.36], [8.07, 8.97, 6.3], [5.3, 10.49, 1.5], [3.3, 3.76, 9.51], [2.24, 9.45, 7.52], [4.94, 8.97, 7.04], [6.35, 3.46, 9.08], [0.72, 4.65, 2.96], [10.45, 10.5, 5.22], [7.38, 5.51, 6.8], [10.56, 8.14, 9.76], [0.87, 3.72, 8.58], [10.83, 2.05, 5.03], [6.16, 5.83, 2.27], [3.86, 4.3, 1.52], [5.54, 9.76, 4.01], [6.99, 4.02, 4.41], [2.45, 10.36, 1.6], [8.11, 10.63, 3.57], [2.21, 1.53, 7.54], [10.98, 0.24, 2.38], [7.37, 1.09, 6.42], [9.67, 5.22, 5.03], [10.49, 9.19, 7.42], [1.98, 0.09, 10.11], [2.5, 1.79, 3.53], [4.63, 1.55, 0.14], [1.76, 6.42, 7.16], [4.38, 0.84, 5.34], [0.1, 5.27, 10.73], [5.53, 5.83, 10.59], [10.6, 10.54, 10.94], [4.13, 4.34, 4.22], [2.48, 7.01, 4.18], [4.6, 5.85, 7.61], [1.38, 2.06, 0.67], [7.14, 7.6, 8.98], [8.91, 5.47, 1.97], [2.13, 9.99, 4.32], [7.7, 0.52, 0.85], [0.14, 7.82, 1.83], [10.96, 7.69, 4.8], [5.6, 1.55, 2.97], [9.51, 2.55, 10.54], [2.55, 7.23, 9.59], [8.04, 8.43, 0.83], [8.09, 10.33, 8.79], [8.17, 5.12, 10.25], [8.9, 2.59, 2.63], [4.56, 3.21, 6.7], [4.66, 8.92, 10.03]], "Zn": [[0.77, 0.64, 4.07], [3.29, 2.7, 5.14], [10.85, 5.92, 1.54], [10.0, 8.7, 0.56], [9.15, 0.72, 2.31]]}}, "density": {"method": "The volume that VASP's r²SCAN+rVV10 gave after the learned potential's quench.", "known_error": "It was 4% from the measured density (root mean square) in 45 oxide glasses and dense films.", "g_per_cm3": 6.42}, "thermal_conductivity": {"method": "Calculated by the harmonic theory of Allen and Feldman, in r²SCAN+rVV10 without spin, by our plane-wave PAW DFT code. That relaxed the cell's atoms again at its volume, to 0.003 eV/Å, and found its force constants by perturbation theory, at 500 eV and Γ. They were interpolated to 4×4×4 wavevectors, with the long-ranged forces of the Born charges. A mode's diffusivity sums its couplings to the others by the heat flux, and we gave that sum's delta function a Gaussian's standard deviation of 0.99 meV, which is four spacings of the lower half of the modes. The modes have Bose–Einstein statistics, and the structure is frozen at every temperature. Anharmonicity, the long free paths of sound waves, any electrons' heat and a film's interfaces are left out.", "known_error": "It usually reads low, and it failed its check on films. For about 55 bulk oxide glasses at room temperature, it gave a median 0.8 of the measured value, and 0.65 to 1.1 for eight in ten. About a quarter of those were measured as diffusivities, which we multiplied by our own heat capacities. For 19 oxide and nitride films the median was 0.8 too, but that range was 0.5 to 1.6, and it predicted the changes between one laboratory's films no better than assuming none. In–Zn and In–Ga–Zn oxides read 0.45 to 0.75, and no oxide of Hf or Zr could be checked. Other temperatures are nearly unchecked, and the cold values can be much lower still, as Si₃N₄'s was at 100 K.", "at_300_k_w_per_m_k": 0.739, "along_x_y_and_z_at_300_k_w_per_m_k": [0.736, 0.72, 0.761], "by_temperature_w_per_m_k": {"100 K": 0.435, "150 K": 0.559, "200 K": 0.643, "250 K": 0.7, "300 K": 0.739, "400 K": 0.786, "500 K": 0.811, "600 K": 0.826}}, "dielectric_response": {"method": "Perturbation theory in r²SCAN+rVV10 by our DFT code, on a shifted 2×2×2 mesh, with the ions' part from the harmonic modes at Γ. One soft mode can dominate that part in a cell.", "known_error": "These weren't themselves checked against measurements. In 356 oxide cells both constants were a median 2% above those of a method in VASP, whose static constant erred by about 25% against measured oxides. That one was 1.6 to 1.8 times too high for five of nine films with much La or Zr, and only 0.4 to 0.6 of the four highest measured constants, those of Nb₂O₅, SrTa₂O₆, LaLuO₃ and a bismuth borate.", "electronic_dielectric_constant": 4.39, "static_dielectric_constant": 17.3, "mean_born_charges_e": {"Al": 2.75, "In": 3.2, "O": -2.12, "Zn": 2.19}}, "notes_on_the_results": {"remarks": ["3 of the 6 melts showed Bragg peaks at first, and ended amorphous only when cooled again, faster."]}, "run_times": ["r²SCAN+rVV10 relaxation, perturbation theory with a field and Allen–Feldman sums in our DFT code (100 atoms): 580 s on 16 vCPUs (AMD EPYC)."]}